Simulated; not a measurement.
{"material": "Pnma Co₂Si(001) on P3₁21 Te(10-10)", "family": "metals on semiconductors and insulators", "design": {"substrate": "Te", "film": "Co2Si", "fit": 1}, "method": "One abrupt interface between two stoichiometric slabs in vacuum, at 0 K, with the film strained to the substrate. Indices are on the axes of each space group's standard setting. Each crystal was relaxed beforehand in r²SCAN+rVV10 in VASP. The learned potential PET-MAD ranked its faces and endings, and with D3 chose the arrangement, and but for magnetic metals and some other magnets set the film's thinning and inner displacements and each slab's far face, which DFT holds as they are. r²SCAN+rVV10 in our DFT code (PAW, 480 eV, dipole correction) relaxed up to 6 Å on each side of the interface, and the same atoms of each slab alone, for up to three pairs of endings. The values are those of the pair with the highest work of separation less the cost of its two cuts, which is the potential's less what the bare slabs gain in DFT. Band edges are those of the unstrained bulk crystals in HSE06, plus any spin–orbit shift from r²SCAN in VASP, lined up by the atoms' potentials in each slab's middle, and followed to the interface along any field there.", "check_against_measurements": {"summary": "The barriers were compared with published measurements on 249 pairs, whatever face was measured and with a pair's two barriers related by its measured gap, and were 0.45 eV off for electrons and 0.53 for holes (root mean square), with the largest misses on wide gaps. Their differences between two substrates under one metal beat predicting none, though for electrons only narrowly without the gaps of over 5 eV, but those between two metals on one substrate didn't: they were 0.44 eV off against 0.38, though 70% of those measured at 0.2 eV or more had the right sign. The works were compared with those of 62 pairs, mostly from liquid drops on ceramics or glass and then raised by 28% (the median by which the solid metals' calculated surface energies exceed their liquids' measured surface tensions), and were 0.76 J/m² too high on average, most of all on nitrides, SiC and diamond, and their differences were worse than predicting none (1.04 against 0.54 J/m²). The dipole is unchecked. Where two metals' barriers were calculated to differ by 0.65 eV or more, the measured difference was typically a third of that, so a ranking of metals is the calculation's, and may not hold in real contacts. The 25 electron barriers that were calculated at 0.6 eV or less, with 1.5 eV or more for holes, were 0.5 eV too low on average. About a fifth of the library was added after this comparison: most of its magnets, ordered alloys and semimetals, every crystal of over 24 atoms, and those with Pr, Nd or a noble gas. Eleven electron barriers with those metals, seven of them Cr's, were then 0.77 eV off, or 0.43 without Cr on BN, which was 2.2 eV too low. Three more were stopped unfinished.", "properties": {"electron barrier": {"bar": "missed, with an error in a change of substrate of 0.63 eV, against a bar of 0.40 and 1.31 for predicting no change", "least_change_taken_as_resolved": "0.65 eV"}, "hole barrier": {"bar": "missed, with an error in a change of substrate of 0.80 eV, against a bar of 0.40 and 1.71 for predicting no change", "least_change_taken_as_resolved": "0.8 eV"}}, "failed": {"a barrier's change between two metals on one substrate": "an error of 0.44 eV, against a bar of 0.40 and 0.38 for predicting no change", "work of separation": "an error in a change of 1.04 J/m², against a bar of 0.45 and 0.54 for predicting no change"}}, "known_limit": "Against measurements of liquid metals on crystals with a gap, this method's works of separation did worse than predicting no change. They are those of ideal, clean faces, and can be many times the measured ones, above all on diamond, SiC and nitrides.", "warnings": ["Co₂Si is taken to have no magnetic order, and so has no spin here, whether or not r²SCAN would give it a moment.", "Nothing tests how far the two crystals would react in time, or whether this interface could be grown. Other faces, endings or oxygen contents can give very different values."], "caution": "Some of these results are doubtful; see the notes after them.", "substrate": {"formula": "Te", "space_group": "P3_121", "lattice_lengths_A": [4.467, 4.467, 5.95], "face": "(10-10)", "cells_in_the_ending": 1, "outer_planes_before_relaxing": "Te, Te at 1.0 Å, Te at 2.1 Å", "hse06_gap_eV": 0.41, "r2scan_rvv10_gap_without_spin_orbit_coupling_eV": 0.34, "spin_orbit_coupling_included": true, "bare_ionisation_energy_eV": 4.7, "bare_electron_affinity_eV": 4.29}, "film": {"formula": "Co2Si", "space_group": "Pnma", "lattice_lengths_A": [4.798, 3.659, 6.982], "face": "(001)", "cells_in_the_ending": 1, "outer_planes_before_relaxing": "CoSi, Co at 1.1 Å, Co at 1.5 Å, CoSi at 2.4 Å", "on_the_relaxed_bare_face": "each element's outermost atom lies at a depth of 0.0 Å for Co and 0.2 Å for Si", "note": "The lattice lengths are the unstrained crystal's, and the bare levels the strained film's.", "bare_work_function_eV": 4.69}, "fit": "3 cells of Co₂Si(001) on 2 of Te(10-10), with [1-10] along [0001], in 53.2 Å² and 108 atoms; the film is strained by +4.5% and −3.4% in the plane and +0.2% along its normal", "values": {"electron_barrier_eV": 0.33, "hole_barrier_eV": 0.08, "work_of_separation_J_per_m2": 2.17, "shortest_distance_across_A": 2.41, "interface_dipole_eV": 0.07}, "standard_errors": {}, "definitions": {"electron_barrier_eV": "The substrate's conduction edge less the Fermi level.", "hole_barrier_eV": "The Fermi level less the substrate's valence edge.", "work_of_separation_J_per_m2": "The energy to part the interface into two relaxed slabs, with the film still strained.", "shortest_distance_across_A": "The shortest distance between an atom of the substrate and one of the film.", "interface_dipole_eV": "How far joining raises the film's levels against the substrate's, from where a common vacuum level puts them."}, "search": ["the learned potential PET-MAD, with D3's dispersion, relaxed 32 placings, and has a work of separation of 2.36 J/m² for this one", "Te ends, before relaxing and in one cell of its face, in Te, Te at 1.0 Å, Te at 2.1 Å", "Co₂Si ends, before relaxing and in one cell of its face, in CoSi, Co at 1.1 Å, Co at 1.5 Å, CoSi at 2.4 Å"], "other_endings": [], "bonding": "shortest distance across 2.41 Å (Co–Te, the film's atom first); contacts within 1.17 times their covalent radii and 0.7 Å of both atoms' shortest: Co–Te 16.9 per nm² at 2.41–2.68 Å", "structure": {"cell_A": [[0.0, 5.95, 0.0], [-8.933, 0.0, 0.0], [0.0, 0.0, 50.4]], "symbols": "Te Te Te Te Te Te Te Te Te Te Te Te Te Te Te Te Te Te Te Te Te Te Te Te Te Te Te Te Te Te Te Te Te Te Te Te Co Si Co Co Si Co Co Si Co Co Si Co Co Si Co Co Si Co Co Si Co Co Si Co Co Si Co Co Si Co Co Si Co Co Si Co Co Si Co Co Si Co Co Si Co Co Si Co Co Si Co Co Si Co Co Si Co Co Si Co Co Si Co Co Si Co Co Si Co Co Si Co", "substrate_atoms": 36, "positions_from_the_learned_potential_A": [[-1.72, 5.84, 7.22], [-3.4, 1.9, 8.13], [-1.65, 3.88, 9.25], [-3.89, 5.94, 11.14], [-1.18, 1.98, 12.15], [-3.87, 3.97, 13.18], [-1.64, 0.0, 15.0], [-3.42, 1.98, 16.02], [-1.64, 3.97, 17.05], [-3.87, 0.0, 18.86], [-1.18, 1.98, 19.89], [-3.87, 3.97, 20.92], [-1.64, 0.0, 22.73], [-3.42, 1.98, 23.76], [-1.53, 3.98, 24.81], [-4.45, 0.69, 26.95], [-1.77, 0.82, 27.84], [-5.58, 4.76, 28.77], [-6.18, 5.84, 7.22], [-7.86, 1.9, 8.13], [-6.12, 3.88, 9.25], [-8.36, 5.94, 11.14], [-5.65, 1.98, 12.15], [-8.34, 3.97, 13.18], [-6.11, 0.0, 15.0], [-7.88, 1.98, 16.02], [-6.11, 3.97, 17.05], [-8.34, 0.0, 18.86], [-5.65, 1.98, 19.89], [-8.34, 3.97, 20.92], [-6.11, 0.0, 22.73], [-7.88, 1.98, 23.76], [-6.14, 4.0, 24.89], [-8.23, 5.16, 26.43], [-7.8, 1.79, 28.92], [-2.07, 3.75, 28.9], [-3.63, 1.51, 43.18], [-2.19, 3.4, 43.01], [-5.89, 1.47, 42.24], [-4.37, 3.47, 41.88], [-3.58, 1.53, 40.98], [-2.05, 3.61, 40.72], [-5.48, 1.95, 39.87], [-3.9, 4.07, 39.58], [-3.1, 2.13, 38.78], [-1.62, 4.11, 38.34], [-5.38, 2.1, 37.58], [-3.97, 3.94, 37.29], [-3.53, 1.62, 36.38], [-2.13, 3.46, 36.08], [-5.89, 1.46, 35.33], [-4.39, 3.44, 34.88], [-3.59, 1.49, 34.08], [-2.01, 3.6, 33.79], [-5.47, 1.95, 32.96], [-3.88, 4.06, 32.66], [-3.11, 2.11, 31.81], [-1.53, 4.11, 31.32], [-5.28, 2.17, 30.74], [-3.96, 3.98, 30.37], [-6.6, 3.49, 43.18], [-5.17, 5.38, 43.01], [-8.87, 3.45, 42.24], [-7.35, 5.45, 41.88], [-6.56, 3.52, 40.98], [-5.02, 5.59, 40.72], [-8.45, 3.93, 39.87], [-6.88, 0.1, 39.58], [-6.08, 4.11, 38.78], [-4.59, 0.14, 38.34], [-8.35, 4.09, 37.58], [-6.95, 5.92, 37.29], [-6.51, 3.61, 36.38], [-5.1, 5.44, 36.08], [-8.86, 3.44, 35.34], [-7.38, 5.43, 34.88], [-6.58, 3.47, 34.11], [-5.01, 5.6, 33.81], [-8.44, 3.95, 32.95], [-6.89, 0.11, 32.65], [-6.07, 4.12, 31.86], [-4.58, 0.14, 31.43], [-8.2, 4.29, 30.75], [-6.86, 0.08, 30.37], [-0.65, 5.48, 43.18], [-8.14, 1.41, 43.01], [-2.91, 5.44, 42.24], [-1.4, 1.48, 41.88], [-0.6, 5.5, 40.98], [-8.0, 1.62, 40.72], [-2.5, 5.91, 39.87], [-0.93, 2.09, 39.58], [-0.13, 0.14, 38.78], [-7.57, 2.12, 38.34], [-2.4, 0.12, 37.58], [-1.0, 1.96, 37.29], [-0.55, 5.59, 36.38], [-8.08, 1.48, 36.08], [-2.9, 5.42, 35.33], [-1.41, 1.46, 34.87], [-0.62, 5.46, 34.1], [-8.01, 1.64, 33.8], [-2.48, 5.91, 32.95], [-0.9, 2.13, 32.54], [-0.15, 0.16, 31.82], [-7.6, 2.2, 31.38], [-2.41, 0.16, 30.72], [-1.07, 1.86, 30.15]], "relaxed_positions_A": [[-1.72, 5.84, 7.22], [-3.4, 1.9, 8.13], [-1.65, 3.88, 9.25], [-3.89, 5.94, 11.14], [-1.18, 1.98, 12.15], [-3.87, 3.97, 13.18], [-1.64, 0.0, 15.0], [-3.42, 1.98, 16.02], [-1.64, 3.97, 17.05], [-3.87, 0.0, 18.86], [-1.18, 1.98, 19.89], [-3.87, 3.97, 20.92], [-1.64, 0.0, 22.73], [-3.42, 1.98, 23.76], [-1.57, 3.99, 24.78], [-4.54, 0.69, 26.93], [-1.83, 0.8, 27.87], [-5.6, 4.76, 28.8], [-6.18, 5.84, 7.22], [-7.86, 1.9, 8.13], [-6.12, 3.88, 9.25], [-8.36, 5.94, 11.14], [-5.65, 1.98, 12.15], [-8.34, 3.97, 13.18], [-6.11, 0.0, 15.0], [-7.88, 1.98, 16.02], [-6.11, 3.97, 17.05], [-8.34, 0.0, 18.86], [-5.65, 1.98, 19.89], [-8.34, 3.97, 20.92], [-6.11, 0.0, 22.73], [-7.88, 1.98, 23.76], [-6.15, 3.99, 24.89], [-8.13, 5.27, 26.41], [-7.84, 1.75, 28.93], [-2.11, 3.67, 28.89], [-3.61, 1.52, 43.23], [-2.17, 3.41, 43.06], [-5.88, 1.48, 42.29], [-4.36, 3.48, 41.93], [-3.56, 1.54, 41.03], [-2.03, 3.62, 40.77], [-5.46, 1.95, 39.92], [-3.89, 4.08, 39.63], [-3.09, 2.14, 38.82], [-1.6, 4.12, 38.38], [-5.36, 2.11, 37.63], [-3.96, 3.95, 37.33], [-3.51, 1.63, 36.43], [-2.11, 3.47, 36.13], [-5.86, 1.48, 35.37], [-4.36, 3.46, 34.92], [-3.58, 1.5, 34.12], [-2.0, 3.61, 33.83], [-5.45, 1.97, 32.99], [-3.86, 4.07, 32.67], [-3.12, 2.09, 31.82], [-1.56, 4.1, 31.33], [-5.29, 2.16, 30.77], [-3.97, 3.98, 30.39], [-6.59, 3.5, 43.23], [-5.15, 5.39, 43.06], [-8.85, 3.46, 42.29], [-7.34, 5.46, 41.93], [-6.54, 3.52, 41.03], [-5.01, 5.6, 40.77], [-8.44, 3.94, 39.92], [-6.87, 0.11, 39.63], [-6.07, 4.12, 38.82], [-4.58, 0.15, 38.38], [-8.34, 4.1, 37.63], [-6.94, 5.93, 37.33], [-6.49, 3.61, 36.43], [-5.09, 5.45, 36.13], [-8.83, 3.46, 35.38], [-7.34, 5.45, 34.91], [-6.58, 3.47, 34.14], [-4.99, 5.61, 33.85], [-8.44, 3.95, 32.98], [-6.87, 0.14, 32.67], [-6.07, 4.11, 31.88], [-4.59, 0.14, 31.45], [-8.21, 4.28, 30.78], [-6.88, 0.07, 30.41], [-0.63, 5.49, 43.23], [-8.13, 1.42, 43.06], [-2.9, 5.44, 42.29], [-1.38, 1.49, 41.93], [-0.59, 5.51, 41.03], [-7.99, 1.63, 40.77], [-2.48, 5.92, 39.92], [-0.91, 2.1, 39.63], [-0.11, 0.15, 38.82], [-7.55, 2.13, 38.38], [-2.38, 0.13, 37.63], [-0.98, 1.97, 37.33], [-0.54, 5.6, 36.43], [-8.07, 1.48, 36.13], [-2.88, 5.44, 35.37], [-1.38, 1.47, 34.9], [-0.61, 5.46, 34.14], [-8.0, 1.64, 33.84], [-2.46, 5.92, 32.97], [-0.9, 2.12, 32.55], [-0.16, 0.14, 31.84], [-7.59, 2.19, 31.4], [-2.41, 0.15, 30.73], [-1.07, 1.86, 30.21]], "largest_force_eV_per_A": 0.02}, "notes_on_the_results": {"warnings": ["The joined cell has rearranged, moving an atom of Te in Te by 2.7 Å, and another search could end elsewhere.", "Co₂Si relaxed to a volume 6% under that of the measured structure from which it started."]}, "run_times": ["structure search with the learned potential PET-MAD and D3 (108 atoms): 236 s on 16 vCPUs (AMD EPYC).", "r²SCAN+rVV10 potentials and edges of a bulk crystal in our DFT code (3 atoms): 4 s on 16 vCPUs (AMD EPYC).", "HSE06 band edges of a bulk crystal in our DFT code (3 atoms): 7 s on 16 vCPUs (AMD EPYC).", "r²SCAN+rVV10 relaxation of a slab in our DFT code, 3 runs (36 to 108 atoms): 36 to 450 s each on 16 vCPUs (AMD EPYC, Intel Xeon).", "r²SCAN+rVV10 single point of a slab in our DFT code, 3 runs (36 to 108 atoms): 37 to 529 s each on 16 vCPUs (AMD EPYC, Intel Xeon)."]}